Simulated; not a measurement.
{"formula": "K3Na3CrBr8", "space_group": "C2/m", "property": "electric field gradients and quadrupole couplings", "method": {"name": "r²SCAN+U+rVV10 (U = 1 eV on Cr)", "program": "dft", "known_error": "In our tests on 74 crystals, none a known magnet or with a U, 83 quadrupole couplings lay typically 10% from the measured ones, but small ones can be far off, and in four salts with nearly degenerate d orbitals Fe's Mössbauer splittings were mostly 1.6 to 3 times too large."}, "notes": ["The gradients are for atoms at rest. Vzz is the tensor's principal value of largest size. A coupling is the size of eQVzz/h, for the isotope's tabulated quadrupole moment Q (Stone, IAEA, INDC(NDS)-0833, 2021). A site's number counts its element's sites in the structure's order.", "The gradients are those of the magnetic state, whose order, uneven filling of the orbitals or slight distortion can give a site a gradient or an asymmetry that the structure's symmetry forbids. Where it makes a site's atoms differ, the largest is given. An NQR line leaves out the hyperfine field of that order, which would split it.", "The remaining notes are on the crystal's structure and ground state.", "In our tests on five chlorides and bromides, the gap in r²SCAN with a U was up to 1.5 eV too narrow.", "r²SCAN+U+rVV10 can choose the wrong magnetic order, or give one to a crystal that really has none.", "With a U, an order of the d orbitals can distort a crystal far more than it really does."], "caution": "Some of these results are doubtful; see the notes after them.", "structure": {"cell": {"a": 14.835, "b": 8.435, "c": 8.913, "beta": 123.75}, "sites": [["K", "2a", 0, 0, 0], ["K", "4e", 0.25, 0.25, 0], ["Na", "2d", 0, 0.5, 0.5], ["Na", "4f", 0.25, 0.25, 0.5], ["Cr", "2c", 0, 0, 0.5], ["Br", "4i", 0.2454, 0, 0.7253], ["Br", "4i", 0.2599, 0, 0.2785], ["Br", "8j", 0.0077, 0.2202, 0.3034]], "relaxed_in": "r²SCAN+U+rVV10 (U = 1 eV on Cr)", "starting_structure": "a calculated one from the Alexandria database"}, "values": {"sites": {"K1": {"Vzz_1e21_V_per_m2": -1.48, "asymmetry": 0.63, "isotope": "39K", "quadrupole_coupling_size_MHz": 2.16, "highest_NQR_line_MHz": 1.15}, "K2": {"Vzz_1e21_V_per_m2": -1.4, "asymmetry": 0.37, "isotope": "39K", "quadrupole_coupling_size_MHz": 2.04, "highest_NQR_line_MHz": 1.04}, "Na1": {"Vzz_1e21_V_per_m2": 0.41, "asymmetry": 0.17, "isotope": "23Na", "quadrupole_coupling_size_MHz": 1.03, "highest_NQR_line_MHz": 0.517}, "Na2": {"Vzz_1e21_V_per_m2": 0.39, "asymmetry": 0.69, "isotope": "23Na", "quadrupole_coupling_size_MHz": 0.979, "highest_NQR_line_MHz": 0.527}, "Cr": {"Vzz_1e21_V_per_m2": -7.47, "asymmetry": 0.04, "isotope": "53Cr", "quadrupole_coupling_size_MHz": 27.1, "highest_NQR_line_MHz": 13.5}, "Br1": {"Vzz_1e21_V_per_m2": 2.67, "asymmetry": 0.51, "Vzz_axis": "at 80° to its shortest bond (to Na)", "isotope": "79Br", "quadrupole_coupling_size_MHz": 20.0, "highest_NQR_line_MHz": 10.4}, "Br2": {"Vzz_1e21_V_per_m2": -1.65, "asymmetry": 0.97, "isotope": "79Br", "quadrupole_coupling_size_MHz": 12.4, "highest_NQR_line_MHz": 7.09}, "Br3": {"Vzz_1e21_V_per_m2": 14.1, "asymmetry": 0.1, "Vzz_axis": "towards a neighbouring Cr", "isotope": "79Br", "quadrupole_coupling_size_MHz": 105, "highest_NQR_line_MHz": 52.7}}}, "ground_state": {"method": "r²SCAN+U+rVV10", "program": "dft", "energy_above_hull_meV_per_atom": 29, "magnetic_order": "ferromagnetic", "kind_of_order_is_decided_in_this_method": false}, "notes_on_the_results": {"notes": ["By Löwdin's projections, Br1's p orbital along the axis of Vzz holds 1.91 electrons, and the two across it 1.92 each on average; Br2's p orbital along the axis of Vzz holds 1.93 electrons, and the two across it 1.92 each on average; Br3's p orbital along the axis of Vzz holds 1.80 electrons, and the two across it 1.92 each on average. These counts move charge from anions to cations, so they compare only between sites with like neighbours, and to about 0.03 electron. In our tests an imbalance of under 0.2 electron followed the gradient poorly.", "Where the asymmetry is near 1, Vzz's sign and axis say little.", "The remaining notes are on the crystal's structure and ground state.", "The crystal's relaxation began in space group R-3m with 15 atoms in the primitive cell, and didn't keep that symmetry.", "The magnetic order is undecided, since the lowest states are too close to rank with confidence. The spins lie 8.4 Å or more apart and hardly couple, so they would be paramagnetic at all but the lowest temperatures.", "The gap depends on the order: in r²SCAN+U+rVV10 and on the same k-points, another state, with opposed spins and no net moment, has a gap that is 0.05 eV wider.", "The electrons with a U may settle in several states, and this is the lowest that a search found in this cell."]}, "run_times": {"this_property": ["r²SCAN+U+rVV10 single point with electric field gradients (15 atoms, 100 k-points, spin-polarised): 49 s on 16 vCPUs (Intel Xeon).", "r²SCAN+U+rVV10 single point (15 atoms, 100 k-points, spin-polarised): 70 s on 16 vCPUs (Intel Xeon).", "Together these used 32 vCPU-minutes."]}}